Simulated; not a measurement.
{"formula": "K2MgGeTe4", "space_group": "I-42m", "property": "Bader charges", "method": {"name": "r²SCAN+rVV10, with Bader's analysis of the density", "program": "our DFT code", "known_error": "In our tests on over 100 crystals, our DFT code's and VASP's mean charges of an element differed by 0.01 e in the median, and by about 0.3 e at most, in perchlorates, where our DFT code's match a calculation with all the electrons."}, "notes": ["A Bader charge is not an oxidation state: in a salt it's usually smaller, and in an alloy it also counts how the atoms share the space.", "Our own script averages the atoms' charges, and gives any maximum of the density on a bond between two like atoms of a non-metal or metalloid to those atoms.", "The values leave out spin–orbit coupling.", "The remaining notes are on the crystal's structure and ground state.", "Without spin–orbit coupling, a narrow gap in r²SCAN+rVV10 of a compound of Sb, Te, Hg or Tl can be too wide as well as too narrow.", "With spin–orbit coupling a gap in r²SCAN+rVV10 is usually too narrow, so it needn't be nearer the real one than the gap without."], "structure": {"cell": {"a": 8.544, "c": 7.133}, "sites": [["K", "4c", 0, 0.5, 0], ["Mg", "2a", 0, 0, 0], ["Ge", "2b", 0, 0, 0.5], ["Te", "8i", 0.1695, 0.1695, 0.2725]], "relaxed_in": "r²SCAN+rVV10", "starting_structure": "a calculated one, made by putting other elements into a structure from the Materials Project or the Crystallography Open Database and relaxing it with the learned potential PET-OMat"}, "values": {"mean_charges_e": {"K": 0.79, "Mg": 1.6, "Ge": 0.45, "Te": -0.91}, "mean_basin_volumes_Å3": {"K": 21.4, "Mg": 7.7, "Ge": 19.6, "Te": 47.5}}, "ground_state": {"method": "r²SCAN+rVV10", "program": "our DFT code", "energy_above_hull_meV_per_atom": 0, "magnetic_order": "none"}, "run_times": {"this_property": ["Our DFT code, r²SCAN+rVV10 single point with Bader charges (8 atoms, 144 k-points): 51 s on 4 vCPUs (Intel Xeon)."]}}